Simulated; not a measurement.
{"formula": "Ag2CuP2O7", "space_group": "C2/c", "property": "band gap", "method": {"name": "HSE06, without phonons or spin–orbit coupling", "program": "dft", "known_error": "In our tests on nine magnetic oxides of copper, HSE06's gap was always wider than the measured one, by 1.4 eV on average."}, "notes": ["Excitations within a partly filled d shell can absorb light far below this gap.", "Coordinates of k are in the reciprocal axes of the conventional cell.", "The remaining notes are on the crystal's structure and ground state.", "r²SCAN can choose the wrong magnetic order, or give one to a crystal that really has none."], "structure": {"cell": {"a": 16.031, "b": 5.438, "c": 8.487, "beta": 119.45}, "sites": [["Ag", "8f", 0.2355, 0.1574, 0.2857], ["Cu", "4a", 0, 0, 0], ["P", "8f", 0.1007, 0.3428, 0.8455], ["O", "4e", 0, 0.5091, 0.25], ["O", "8f", 0.1005, 0.1898, -0.0027], ["O", "8f", 0.1014, 0.1821, 0.6976], ["O", "8f", 0.1802, 0.4711, 0.4181]], "relaxed_in": "r²SCAN", "starting_structure": "a calculated one from the Materials Project"}, "values": {"band_gap_eV": 3.29, "gap_type": "indirect", "valence_top_at": "zone-boundary point k = (0, 0, 0.5)", "conduction_bottom_at": "zone-boundary point k = (1, 0, −0.5)", "least_direct_gap_eV": 3.33, "least_direct_gap_at": "zone-boundary point k = (0, 0, 0.5)", "sizes_of_the_largest_moments_within_atomic_spheres_μB": {"Cu": 0.77}}, "ground_state": {"method": "r²SCAN", "program": "dft", "energy_above_hull_meV_per_atom": 0, "band_gap_eV": 1.24, "magnetic_order": "antiferromagnetic"}, "run_times": {"this_property": ["HSE06 single point with band energies (24 atoms, 30 k-points, bands at 7 k-points, spin-polarised): 2.4 min on 16 vCPUs (AMD EPYC)."]}}